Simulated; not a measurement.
{"formula": "Eu2GeSe4", "space_group": "P2_1/m", "property": "refractive index and optical absorption", "method": {"name": "r²SCAN+rVV10 by independent particles, moved to HSE06's gap, without excitons, local fields, phonons or spin–orbit coupling", "program": "dft", "known_error": "We have no test on magnets, and in our tests on 54 other crystals with direct gaps over 1.2 eV, it missed the refractive index measured below the gap by 3% on average."}, "notes": ["The onsets share the error of HSE06's gap. In our tests on three rock-salt chalcogenides of divalent europium, HSE06's gap was 1 to 1.5 eV narrower than the measured one, and we have no test on its other compounds.", "Coordinates of k are in the reciprocal axes of the conventional cell.", "The remaining notes are on the crystal's structure and ground state.", "A real form can lie above another if it is made at high pressure or temperature. DFT can also misrank two forms, as r²SCAN puts rutile above anatase, and hcp Co above bcc.", "r²SCAN can make the volume of a compound of divalent Eu 5% too small.", "r²SCAN puts europium's filled 4f states too high, so the real gap may be much wider than r²SCAN's.", "r²SCAN+rVV10 can choose the wrong magnetic order, or give one to a crystal that really has none."], "caution": "Some of these results are doubtful; see the notes after them.", "structure": {"cell": {"a": 6.919, "b": 6.901, "c": 8.288, "beta": 107.63}, "sites": [["Eu", "2e", 0.2335, 0.25, 0.0602], ["Eu", "2e", 0.2479, 0.25, 0.5605], ["Ge", "2e", 0.7678, 0.25, 0.1937], ["Se", "2e", 0.5845, 0.25, 0.3921], ["Se", "2e", 0.5859, 0.25, 0.9029], ["Se", "4f", -0.0001, 0.5088, 0.2538]], "relaxed_in": "r²SCAN+rVV10", "starting_structure": "a calculated one from the Materials Project"}, "values": {"refractive_index_at_long_wavelengths": 2.7, "electronic_permittivity": 7.28, "refractive_index_at_589_nm": 2.43, "refractive_index_at_589_nm_by_polarisation": {"along c": 2.3, "along b": 2.32, "perpendicular to the bc plane": 2.75}, "birefringence_at_long_wavelengths": 0.265, "birefringence_at_589_nm": 0.452, "abbe_number": null, "onset_of_direct_absorption_at_1_per_μm_eV": 1.65, "onset_above_band_gap_eV": 0.12, "onset_of_direct_absorption_at_10_per_μm_eV": 1.74, "direct_absorption_at_589_nm_per_μm": 28, "efficiency_of_an_ideal_solar_cell_0.5_μm_thick_by_direct_absorption_percent": 27.5}, "ground_state": {"method": "r²SCAN+rVV10", "program": "dft", "energy_above_hull_meV_per_atom": 34, "magnetic_order": "ferromagnetic", "kind_of_order_is_decided_in_this_method": false}, "notes_on_the_results": {"notes": ["Every transition is moved up by 1.44 eV, which makes the least direct gap 1.60 eV, as in HSE06. The band gap in HSE06 is 1.53 eV, and without phonons nothing is absorbed between the two.", "The transition across r²SCAN+rVV10's least direct gap, at the zone-boundary point k = (0.5, 0, 0), is forbidden or nearly so: its Kane energy 2|p|²/m is under 0.01 eV. The first transition at that point whose mean Kane energy is 1 eV or more lies 2.86 eV higher.", "The polarisations' onsets lie close together: their spread, from where one reaches 1 per μm to where all do, is 0.03 eV.", "Up to 9 eV, the mean ε₂, smoothed by 0.1 eV, has peaks of 7.5 at 2.0 eV, 4.3 at 4.8 eV and 11 at 7.3 eV.", "Light of 589 nm lies above the direct gap, so the index there is the real part of a complex one, which we haven't tested and which can change fast with the wavelength. The mean index doesn't rise from 656 nm to 486, where it is 3.35 and 2.09, so it has no Abbe number.", "Sunlight (AM1.5G) offers 27.9 mA/cm² above the band gap of 1.53 eV, of which a film 500 nm thick on a mirror, with no reflection at its front, absorbs 24.3 by direct transitions. With only the radiative loss of a perfect absorber with that gap, a film's efficiency would be 27.5%. That is as uncertain as the absorption near the edge.", "The shift exceeds the gap that it corrects, so the strength of the absorption near the edge is uncertain. Where that absorption is strong, the index is uncertain too, even at long wavelengths. In a magnet one shift for all transitions is crude, and those within an ion's own shell, which colour many such crystals, are missing. r²SCAN+rVV10 misplaces the f levels of Eu, so the transitions from or to them are unreliable.", "The remaining notes are on the crystal's structure and ground state.", "Another structure of this formula, one built by analogy with a form of Sr₂GeSe₄, in space group Ama2, lies 21 meV per atom below the crystal.", "The magnetic order is undecided, since the lowest states are too close to rank with confidence."]}, "run_times": {"this_property": ["HSE06 single point with band energies (14 atoms, 3×3×3 k-mesh, bands at 7 k-points, spin-polarised): 99 s on 16 vCPUs (AMD EPYC).", "r²SCAN+rVV10 single point with independent-particle optics (14 atoms, 96 k-points, 48-point k-mesh for the optics, 242 bands, k·p interpolation between the k-points, spin-polarised): 85 s on 16 vCPUs (AMD EPYC).", "r²SCAN+rVV10 single point with independent-particle optics (14 atoms, 96 k-points, 1 k-point for the optics, 67 empty bands, spin-polarised): 75 s on 16 vCPUs (AMD EPYC).", "Together these used 69 vCPU-minutes."]}}